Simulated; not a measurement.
{"formula": "Hf2ZnSb", "space_group": "P2_1/m", "property": "relaxed structure and formation energy", "method": {"name": "r²SCAN", "program": "dft", "known_error": "On compounds other than oxides and halides in our tests, it missed measured formation enthalpies by 0.06 eV per atom and volumes by 1.6% on average. Its competing phases and elements may have used any of our builds. Put on one zero, their energies agreed within 0.13 meV per atom in nine of ten, but about one magnetic run in fifty ended in another state."}, "notes": ["A learned potential took the relaxation's first steps, and DFT finished it. No distortion of lower symmetry was looked for, except any that an order of spins or orbitals brings, so the crystal may be unstable against one.", "The values with spin–orbit coupling rest on a further run, with no atom moved. All the others leave it out.", "The hull is built from a list of measured and predicted phases of these elements, in the same method. Most of those were relaxed by a learned potential and then loosely by DFT, which in a few left the potential's cell as it was.", "In our tests the cohesive energies of 22 transition metals missed by 0.4 eV per atom on average, and a compound carries its elements' errors in proportion.", "The states at the Fermi level are averaged over about 0.1 eV.", "A label such as Hf1 counts that element's sites, in the structure's order.", "The formation energy is relative to hcp Hf, hcp Zn and rhombohedral Sb.", "Our list of phases has no other structure of this formula, so none was compared."], "values": {"formation_energy_eV_per_atom": -0.418, "energy_above_hull_meV_per_atom": 79, "cohesive_energy_eV_per_atom": 4.6, "band_gap_eV": 0.0, "states_at_fermi_level_per_eV_per_atom": 0.43, "unenhanced_sommerfeld_coefficient_mJ_per_K2_per_mol_of_atoms": 1.0, "density_g_per_cm3": 11.3, "volume_Å3_per_atom": 19.99, "magnetic_order": "none", "formation_energy_with_spin_orbit_eV_per_atom": -0.418, "band_gap_with_spin_orbit_eV": 0.0, "states_at_fermi_level_with_spin_orbit_per_eV_per_atom": 0.44, "dimensions_of_bonding": 3, "is_polar": false, "nearest_neighbours_Å": {"Zn–Sb": 2.66, "Hf–Zn": 2.67}, "neighbours": {"Hf1": "4 Zn (1 at 2.67, 2 at 2.80 and 1 at 3.30 Å), 3 Sb (2 at 2.91 and 1 at 3.08 Å) and 5 Hf (2 at 3.30, 2 at 3.46 and 1 at 3.72 Å)", "Hf2": "3 Zn (2 at 2.76 and 1 at 3.15 Å), 4 Sb (1 at 2.88, 2 at 2.91 and 1 at 3.05 Å) and 7 Hf at 3.46 to 3.72 Å", "Zn": "2 Sb at 2.66 Å and 7 Hf (5 at 2.67 to 2.80 and 2 at 3.15 to 3.30 Å)", "Sb": "2 Zn at 2.66 Å and 7 Hf at 2.88 to 3.08 Å"}, "shortest_distances_of_other_pairs_Å": {"Zn–Zn": 3.92, "Sb–Sb": 3.92}, "lowest_mixture_of_other_formulas": [{"formula": "Hf5ZnSb3", "space_group": "P6_3/mcm", "share_of_atoms": 0.75, "formation_energy_eV_per_atom": -0.566, "structure_is_from": "the Materials Project"}, {"formula": "HfZn2", "space_group": "Fd-3m", "share_of_atoms": 0.25, "formation_energy_eV_per_atom": -0.288, "structure_is_from": "the Materials Project"}], "energy_above_that_mixture_meV_per_atom": 79}, "structure": {"cell": {"a": 5.612, "b": 3.924, "c": 7.767, "beta": 110.77}, "sites": [["Hf", "2e", 0.1862, 0.25, 0.4326], ["Hf", "2e", 0.2123, 0.25, 0.918], ["Zn", "2e", 0.678, 0.25, 0.2928], ["Sb", "2e", 0.6632, 0.25, 0.7864]], "relaxed_in": "r²SCAN", "before_relaxation": {"source": "a calculated one from the Alexandria database", "space_group": "P2_1/m", "cell": {"a": 5.647, "b": 3.965, "c": 7.753, "beta": 110.4}, "sites": [["Hf", "2e", 0.1856, 0.25, 0.4317], ["Hf", "2e", 0.2084, 0.25, 0.9181], ["Zn", "2e", 0.6798, 0.25, 0.2936], ["Sb", "2e", 0.6618, 0.25, 0.7868]]}}, "notes_on_the_results": {"notes": ["No lower state came from starting with parallel spins."]}, "run_times": {"relaxation_and_ground_state": ["The learned potential PET-MAD, first guess at the structure, which DFT may not use (8 atoms): 13 s on 4 vCPUs (AMD EPYC).", "r²SCAN single point, 4 runs (8 atoms): from 13 s (200 k-points, light settings) to 54 s (200 k-points, spin-polarised, light settings) on 4 vCPUs (Intel Xeon), summing to 1.9 min.", "r²SCAN single point (8 atoms, 560 k-points): 13 s on 16 vCPUs (AMD EPYC).", "r²SCAN relaxation (8 atoms, 240 k-points, 7 steps): 32 s on 16 vCPUs (Intel Xeon).", "r²SCAN single point with band energies (8 atoms, 270 k-points, bands at 388 k-points): 22 s on 16 vCPUs (Intel Xeon).", "r²SCAN single point with density of states (8 atoms, 120 k-points, 960-point k-mesh for the density of states): 13 s on 16 vCPUs (Intel Xeon).", "r²SCAN+SOC single point with density of states (8 atoms, 120 k-points, 960-point k-mesh for the density of states): 77 s on 16 vCPUs (Intel Xeon).", "Together these used 50 vCPU-minutes."]}}